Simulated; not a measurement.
{"formula": "SrPdSn4", "space_group": "Cmcm", "property": "orbital make-up of the electronic states", "method": {"name": "r²SCAN, with Löwdin's projections of the states", "program": "our DFT code", "known_error": "In our tests on 61 crystals, our DFT code and VASP agreed within 0.05 eV on a centre and 1 point on a share nine times in ten, but another choice of orbitals often changes a share by 10 to 60% of itself, and typically moves a centre by 0.1 eV, or by 0.3 for an early metal's d and 0.7 for a metal's p."}, "notes": ["Our DFT code projects the states on free atoms' orbitals, made orthogonal by Löwdin's method, and our own script averages over energy, so counts and shares are approximate.", "A shell's centre is the mean energy of the middle 80% of its filled states, over all its element's atoms, and its marks are the means around their 10% and 90% points. Its count includes its share of the bonds, so a formally empty shell has one too.", "Energies are from the Fermi level, and states are counted down to −12 eV, or −17 for Sn 5s and Sn 5p. A shell may have gaps between its marks, so its centre is a mean and needn't be a level. Weight in a distant band can pull a mark far out, and the centre too.", "Densities of states are of both spins, and are converged to about 5%, except beside narrow peaks and in dips. Those at the Fermi level are averaged over about 0.1 eV, so beside a steep edge they take in its tail.", "The rest of the states lies in shells that aren't named, such as most elements' outer s, or in no orbital, as between the atoms. Most metals' empty p shells aren't projected on, so their neighbours' counts and shares take in part of that weight.", "The empty d shell of Sr is projected on for the shares, and not for the counts.", "The d shell of Sr is wide enough to take in part of the neighbours' states, so its weight at the Fermi level can be too high.", "These states are calculated without spin–orbit coupling, which would split Sn 5p.", "The remaining notes are on the crystal's structure and ground state.", "r²SCAN puts grey tin, the reference for Sn, about 0.1 eV per atom too far below white tin, the metal (against the real difference in Mehl et al., arXiv:2010.07168). So a metal's formation energy can be about 0.1 eV too high for each Sn atom, as our fit to measured intermetallics also finds, with a wide scatter. That changes its energy above the hull only where elemental Sn is a competing phase."], "values": {"filled_shells": {"Pd 4d": {"electrons_per_atom": 9.3, "centre_eV": -3.76, "lower_mark_eV": -5.2, "upper_mark_eV": -2.3}, "Sn 5s": {"electrons_per_atom": 1.6, "centre_eV": -7.14, "lower_mark_eV": -9.8, "upper_mark_eV": -2.0}, "Sn 5p": {"electrons_per_atom": 2.7, "centre_eV": -3.07, "lower_mark_eV": -7.4, "upper_mark_eV": -0.7}}, "states_at_the_fermi_level_per_eV_per_atom": 0.46, "mean_states_per_eV_per_atom_in_ranges_from_the_fermi_level": {"−1.5 to 0 eV": 0.4, "−0.3 to 0 eV": 0.41, "0 to 0.3 eV": 0.46, "0 to 1.5 eV": 0.46}, "shares_at_the_fermi_level_percent": {"Sn 5p": 62, "Sn 5s": 14, "Sr 4d": 11, "Pd 4d": 8, "the rest": 5}, "states_at_the_fermi_level_per_eV_per_atom_of_its_element": {"Sr 4d": 0.29, "Pd 4d": 0.23, "Sn 5s": 0.095, "Sn 5p": 0.43}}, "structure": {"cell": {"a": 4.575, "b": 18.353, "c": 7.408}, "sites": [["Sr", "4c", 0, 0.3793, 0.25], ["Pd", "4c", 0, 0.7112, 0.25], ["Sn", "4a", 0, 0, 0], ["Sn", "4c", 0, 0.565, 0.25], ["Sn", "8f", 0, 0.1887, 0.0405]], "relaxed_in": "r²SCAN", "starting_structure": "a calculated one from the Alexandria database"}, "ground_state": {"method": "r²SCAN", "program": "our DFT code", "energy_above_hull_meV_per_atom": 66, "magnetic_order": "none"}, "notes_on_the_results": {"notes": ["Within 1.5 eV of the Fermi level the density of states, per eV and atom and averaged over about 0.1 eV, is highest (0.51) at +1.10 eV. Within 1.5 eV of the Fermi level it is lowest (0.35) at −1.10 eV."]}, "run_times": {"this_property": ["Our DFT code, r²SCAN single point with density of states, 2 runs (12 atoms, 320 k-points, 2,025-point k-mesh for the density of states): 73 to 82 s each on 16 vCPUs (AMD EPYC).", "Of these, the runs added for the analysis of the shells (methods run: r²SCAN) used 22 vCPU-minutes.", "Of these, the runs added for the analysis of the Fermi level (methods run: r²SCAN) used 19 vCPU-minutes.", "A calculation may also rest on runs that weren't added for it."]}}